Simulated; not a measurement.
{"subject": "A step of wet etching: the Ge–N bond of Ge(OH)₃–NH₂, attacked in water by H₂O₂, keeping its O–O bond, with 3 further water molecules", "context": "The cluster is a free molecule that stands for one site of the oxidised surface of a nitride of Ge, with no lattice to hold it. The etchant is met in peroxide baths. Clusters and etchants are crossed systematically, so this needn't be a workable etch, and one step's rate isn't a film's etch rate.", "cluster_smiles": "[OH][Ge:1]([OH])([OH])[NH2:2]", "etchant_smiles": "[OH:3]O", "numbered_atoms": "1 is the centre, 2 leaves it, and 3 or an atom like it attacks. Protons on N, O, S and halogens are free to move, so the names are of the starting forms.", "total_charge": 0, "method": {"search": "A learned potential (OrbMol-v2), with a correction for the solvent that we fitted to DFT, searched at random for the complexes, intermediates and saddles, with protons passing directly or by way of the other molecules. It kept only paths on which the named etchant breaks the named bond, though a water may bind the centre too, and which leave the cluster's other bonds whole. So an attack by another of the molecules, on another bond or on a capping group may be faster. Most of that search ran on a quicker network that we taught to copy the potential, which then refined the lowest. All structures are closed shells, so no path by way of radicals, or of the solid's own electrons and holes, was searched.", "structures_and_vibrations": "B3LYP-D4 in PySCF, in a C-PCM continuum of water with SMD's radii (but at least 2 Å for metals), then converged the lowest candidates, followed each saddle downhill to both its ends by relaxations in short steps, and gave the vibrations, by differences of its forces. Its basis is def2-SVP on H to F, and def2-TZVP on heavier atoms without the main groups' f functions, with diffuse functions on N, chalcogens and halogens. Every structure, vibration and energy here is from DFT or beyond. ", "energies": "Final energies are single points by PySCF, in the def2-TZVPD basis with density fitting, in SMD's continuum of water at 25 °C, with SMD18's radii for Br and I and at least 2 Å for each metal. Elements past Kr have def2's scalar-relativistic core potentials, and there is no other relativity, no spin–orbit coupling and no counterpoise correction. The second continuum is C-PCM, with 1.2 times the van der Waals radii (1.32 Å for H, and at least 2.4 Å for metals) and no surface tensions. The values in a vacuum are on the same structures. There most ions with two or more negative charges don't bind their last electrons, which only the basis holds in. CCSD(T) is a composite estimate of its basis limit in a vacuum, with ωB97M-V's solvation energy added: Hartree–Fock in quadruple zeta, MP2's correlation extrapolated from triple and quadruple zeta (both by PySCF), and Psi4's DLPNO-CCSD(T) less its local MP2 in triple zeta, with its normal cut-offs, but for a tight one on pairs and looser ones on triples. The bases are jun-cc-pV(n+d)Z for H, B to F and Al to Cl, cc-pwCVnZ for the d block, and aug-cc-pwCVnZ less its highest diffuse shell for the heavier p block, with core potentials from Cu on. The d block's outer cores and the heavier p block's d shells are correlated, and other cores are frozen. On 14 small reactions of ours, the local approximation was 0.014 eV (0.6% of their mean size) from canonical CCSD(T) on average, and at most 0.04 eV (3%), and bound every complex a little too weakly.", "charges_and_bond_orders": "Charges, Wiberg's bond orders (both in intrinsic atomic orbitals) and frontier levels are ωB97M-V's in SMD. Atoms are numbered by their lines in that point's own structure, and angles are in degrees.", "free_energies": "A free energy adds to each method's energy the zero-point and thermal terms of a rigid rotor and harmonic oscillator, with Grimme's free-rotor entropy for soft modes, at 1 mol/L. Each state is the lowest arrangement that was found for it, with no symmetry number or entropy of conformers, so values are for one bond. Changes of conformer and of hydrogen bonds, the moves of protons away from an intermediate's centre or within the reactants' and products' complexes, and a metal's uptake of water are all taken to be fast.", "barriers_and_rates": "The barrier is the largest rise in free energy along the path, from the separate reactants, their complex, or any intermediate that is reached before that rise's top. B3LYP-D4, with estimated thermal terms, judges which minima off the path are so reached. But where such a minimum seemed deep enough to raise the barrier, and its way in lay within about 30 kJ/mol of that top, ωB97M-V at 25 °C settles it for all methods. Every method's barrier is along the path that is lowest by ωB97M-V, which needn't be its own lowest. Rates are Eyring's, with no tunnelling or recrossing. The continuum is that of pure water at 25 °C at every temperature, which is a rough stand-in for a hot or concentrated bath, and its own entropy is counted in the energy. Bringing molecules together costs a gas's entropy here, so a barrier from the separate reactants probably grows too fast with temperature, by roughly 15 kJ/mol in 100 K, and these rates give no reliable activation energy."}, "known_errors": "These calculations missed their check against measurements, in every method. On 31 measured rates of molecules in water, ωB97M-V's barriers are 13 kJ/mol (17%) off on average, which is over a hundredfold in rate. It orders 49 of 53 clearly different pairs of molecules' rates rightly, but its differences are about as far off as the measured ones are large. Against 19 etch rates of Si, Ge and their compounds, each taken as one site's barrier, it's 27 kJ/mol (30%) off, and orders only 16 of 21 clear pairs rightly, so it doesn't predict selectivities. Its 22 activation energies are 30 kJ/mol (51%) too low on average. No molecule tested an oxidation, fluoride's attack on Si, or any bond of Si or Ge but Si–O, and nothing tested HfO₂, ZrO₂, a low-k film or any III–V compound but AlN. In our own tests, three new searches in place of the one, with an earlier and less thorough way of following them up, moved 102 barriers by 4 kJ/mol (6%) on average, 13 of them by over 10, and by at most 26. Converging and vibrating the structures again in a triple-zeta basis on every atom moved 21 smaller cases' barriers by 1.2 kJ/mol (1.4%) on average, and by at most 4. The forces leave out the grid's response. Adding it, on a finer grid, moved 34 structures' free energies by 0.3 kJ/mol on average (0.4% of a typical barrier), and by at most 3.", "separate_reactants": {"about": "The zero of every level is the cluster alone at 1 mol/L, and the etchant together with its waters at 1 mol/L, each in the continuum.", "cluster": {"centre": "Ge2", "centre's_charge": 1.74, "centre's_neighbours": [{"atoms": "Ge2–N1", "group": "NH₂, which leaves", "length_ang": 1.811, "bond_order": 0.89, "charge": -0.99, "hydrogen_bonds_accepted": 0}, {"atoms": "Ge2–O3", "group": "OH", "length_ang": 1.789, "bond_order": 0.74, "charge": -0.89, "hydrogen_bonds_accepted": 0, "angle_from_the_leaving_atom": 114}, {"atoms": "Ge2–O4", "group": "OH", "length_ang": 1.787, "bond_order": 0.76, "charge": -0.88, "hydrogen_bonds_accepted": 0, "angle_from_the_leaving_atom": 105}, {"atoms": "Ge2–O5", "group": "OH", "length_ang": 1.788, "bond_order": 0.75, "charge": -0.88, "hydrogen_bonds_accepted": 0, "angle_from_the_leaving_atom": 112}], "highest_filled_eV": -10.441, "lowest_empty_eV": 0.581}, "etchant_with_its_waters": {"molecules": "H₂O₂ + 3 H₂O", "highest_filled_eV": -10.452}}, "mechanism": "associative: the centre takes a new group, and the bond breaks afterwards", "lowest_path_found": [{"point": "the reactants' complex", "molecules": "GeH₅NO₃ + H₂O₂ + 3 H₂O", "free_energy_at_25_C_kJ_per_mol": {"ωB97M-V": 13.8, "PBE0-D3(BJ)": 5.9, "r²SCAN-D4": 3.0, "LC-ωPBE-D3(BJ)": 14.9, "ωB97M-V in C-PCM": 12.8}, "energy_without_thermal_terms_by_ωB97M-V_kJ_per_mol": -48.9, "centre": "Ge2", "centre's_charge": 1.73, "centre's_neighbours": [{"atoms": "Ge2–N5", "group": "NH₂, which leaves", "length_ang": 1.835, "bond_order": 0.83, "charge": -0.95, "hydrogen_bonds_accepted": 1}, {"atoms": "Ge2–O1", "group": "OH", "length_ang": 1.782, "bond_order": 0.78, "charge": -0.86, "hydrogen_bonds_accepted": 0, "angle_from_the_leaving_atom": 119}, {"atoms": "Ge2–O3", "group": "OH", "length_ang": 1.787, "bond_order": 0.74, "charge": -0.85, "hydrogen_bonds_accepted": 1, "angle_from_the_leaving_atom": 108}, {"atoms": "Ge2–O4", "group": "OH", "length_ang": 1.78, "bond_order": 0.77, "charge": -0.86, "hydrogen_bonds_accepted": 1, "angle_from_the_leaving_atom": 105}]}, {"point": "saddle 1", "what": "Between the two ends of its descents, Ge2–O8 forms, H13 moves from O10 to O4 and H22 moves from O8 to O10.", "unstable_mode_per_cm": "1019i", "that_mode_mostly_changes": ["O10–H13", "O4–H13"], "free_energy_at_25_C_kJ_per_mol": {"ωB97M-V": 51.9, "PBE0-D3(BJ)": 39.5, "r²SCAN-D4": 23.3, "LC-ωPBE-D3(BJ)": 48.8, "ωB97M-V in C-PCM": 50.6}, "energy_without_thermal_terms_by_ωB97M-V_kJ_per_mol": -10.7, "centre": "Ge2", "centre's_charge": 1.7, "centre's_neighbours": [{"atoms": "Ge2–N5", "group": "NH₃, which leaves", "length_ang": 2.016, "bond_order": 0.5, "charge": -0.75, "hydrogen_bonds_accepted": 0}, {"atoms": "Ge2–O1", "group": "OH", "length_ang": 1.795, "bond_order": 0.75, "charge": -0.88, "hydrogen_bonds_accepted": 0, "angle_from_the_leaving_atom": 89}, {"atoms": "Ge2–O3", "group": "OH", "length_ang": 1.808, "bond_order": 0.7, "charge": -0.85, "hydrogen_bonds_accepted": 1, "angle_from_the_leaving_atom": 89}, {"atoms": "Ge2–O4", "group": "OH", "length_ang": 1.759, "bond_order": 0.85, "charge": -0.93, "hydrogen_bonds_accepted": 1, "angle_from_the_leaving_atom": 93}, {"atoms": "Ge2–O8", "group": "OH₂", "length_ang": 2.08, "bond_order": 0.38, "charge": -0.73, "hydrogen_bonds_accepted": 0, "angle_from_the_leaving_atom": 176}], "other_changing_bonds": [{"atoms": "O4–H13", "length_ang": 1.186, "bond_order": 0.45}, {"atoms": "O8–H22", "length_ang": 1.085, "bond_order": 0.56}, {"atoms": "O10–H13", "length_ang": 1.245, "bond_order": 0.4}, {"atoms": "O10–H22", "length_ang": 1.395, "bond_order": 0.28}]}, {"point": "intermediate 1", "what": "an adduct", "molecules": "GeH₇NO₄ + H₂O₂ + 2 H₂O", "free_energy_at_25_C_kJ_per_mol": {"ωB97M-V": -12.4, "PBE0-D3(BJ)": -13.4, "r²SCAN-D4": -26.2, "LC-ωPBE-D3(BJ)": -9.9, "ωB97M-V in C-PCM": -15.2}, "energy_without_thermal_terms_by_ωB97M-V_kJ_per_mol": -86.3, "centre": "Ge2", "centre's_charge": 1.71, "centre's_neighbours": [{"atoms": "Ge2–N5", "group": "NH₃, which leaves", "length_ang": 2.066, "bond_order": 0.45, "charge": -0.74, "hydrogen_bonds_accepted": 0}, {"atoms": "Ge2–O1", "group": "OH", "length_ang": 1.884, "bond_order": 0.59, "charge": -0.86, "hydrogen_bonds_accepted": 1, "angle_from_the_leaving_atom": 175}, {"atoms": "Ge2–O3", "group": "OH", "length_ang": 1.8, "bond_order": 0.73, "charge": -0.9, "hydrogen_bonds_accepted": 0, "angle_from_the_leaving_atom": 87}, {"atoms": "Ge2–O4", "group": "OH", "length_ang": 1.808, "bond_order": 0.73, "charge": -0.89, "hydrogen_bonds_accepted": 0, "angle_from_the_leaving_atom": 85}, {"atoms": "Ge2–O9", "group": "OH", "length_ang": 1.819, "bond_order": 0.68, "charge": -0.85, "hydrogen_bonds_accepted": 1, "angle_from_the_leaving_atom": 85}]}, {"point": "saddle 2", "what": "Between the two ends of its descents, Ge2–O6 forms.", "unstable_mode_per_cm": "50i", "that_mode_mostly_changes": ["Ge2–O6"], "free_energy_at_25_C_kJ_per_mol": {"ωB97M-V": 25.3, "PBE0-D3(BJ)": 27.5, "r²SCAN-D4": 11.1, "LC-ωPBE-D3(BJ)": 29.2, "ωB97M-V in C-PCM": 24.0}, "energy_without_thermal_terms_by_ωB97M-V_kJ_per_mol": -47.3, "centre": "Ge2", "centre's_charge": 1.7, "centre's_neighbours": [{"atoms": "Ge2–N5", "group": "NH₃, which leaves", "length_ang": 1.993, "bond_order": 0.51, "charge": -0.75, "hydrogen_bonds_accepted": 0}, {"atoms": "Ge2–O1", "group": "OH", "length_ang": 1.845, "bond_order": 0.66, "charge": -0.85, "hydrogen_bonds_accepted": 1, "angle_from_the_leaving_atom": 104}, {"atoms": "Ge2–O3", "group": "OH", "length_ang": 1.85, "bond_order": 0.65, "charge": -0.92, "hydrogen_bonds_accepted": 0, "angle_from_the_leaving_atom": 94}, {"atoms": "Ge2–O4", "group": "OH", "length_ang": 1.824, "bond_order": 0.7, "charge": -0.89, "hydrogen_bonds_accepted": 0, "angle_from_the_leaving_atom": 105}, {"atoms": "Ge2–O6", "group": "OH(O)", "length_ang": 3.019, "bond_order": 0.05, "charge": -0.45, "hydrogen_bonds_accepted": 0, "angle_from_the_leaving_atom": 172}, {"atoms": "Ge2–O9", "group": "OH", "length_ang": 1.867, "bond_order": 0.61, "charge": -0.87, "hydrogen_bonds_accepted": 1, "angle_from_the_leaving_atom": 94}]}, {"point": "intermediate 2", "what": "an adduct", "molecules": "GeH₉NO₆ + 2 H₂O", "free_energy_at_25_C_kJ_per_mol": {"ωB97M-V": 14.9, "PBE0-D3(BJ)": 20.0, "r²SCAN-D4": -1.4, "LC-ωPBE-D3(BJ)": 21.2, "ωB97M-V in C-PCM": 11.8}, "energy_without_thermal_terms_by_ωB97M-V_kJ_per_mol": -55.5, "centre": "Ge2", "centre's_charge": 1.67, "centre's_neighbours": [{"atoms": "Ge2–N5", "group": "NH₃, which leaves", "length_ang": 2.023, "bond_order": 0.47, "charge": -0.75, "hydrogen_bonds_accepted": 0}, {"atoms": "Ge2–O1", "group": "OH", "length_ang": 1.873, "bond_order": 0.6, "charge": -0.87, "hydrogen_bonds_accepted": 1, "angle_from_the_leaving_atom": 96}, {"atoms": "Ge2–O3", "group": "OH", "length_ang": 1.85, "bond_order": 0.65, "charge": -0.92, "hydrogen_bonds_accepted": 0, "angle_from_the_leaving_atom": 93}, {"atoms": "Ge2–O4", "group": "OH", "length_ang": 1.842, "bond_order": 0.66, "charge": -0.91, "hydrogen_bonds_accepted": 0, "angle_from_the_leaving_atom": 97}, {"atoms": "Ge2–O6", "group": "OH(O)", "length_ang": 2.332, "bond_order": 0.21, "charge": -0.38, "hydrogen_bonds_accepted": 0, "angle_from_the_leaving_atom": 177}, {"atoms": "Ge2–O9", "group": "OH", "length_ang": 1.866, "bond_order": 0.61, "charge": -0.86, "hydrogen_bonds_accepted": 1, "angle_from_the_leaving_atom": 93}]}, {"point": "saddle 3", "what": "Between the two ends of its descents, H16 moves from O6 to O10, H20 moves from O10 to O9 and H22 moves from O9 to O8.", "unstable_mode_per_cm": "674i", "that_mode_mostly_changes": ["O9–H20", "O10–H20"], "free_energy_at_25_C_kJ_per_mol": {"ωB97M-V": 37.2, "PBE0-D3(BJ)": 33.9, "r²SCAN-D4": 5.3, "LC-ωPBE-D3(BJ)": 38.8, "ωB97M-V in C-PCM": 38.9}, "energy_without_thermal_terms_by_ωB97M-V_kJ_per_mol": -23.6, "centre": "Ge2", "centre's_charge": 1.64, "centre's_neighbours": [{"atoms": "Ge2–N5", "group": "NH₃, which leaves", "length_ang": 2.065, "bond_order": 0.44, "charge": -0.74, "hydrogen_bonds_accepted": 0}, {"atoms": "Ge2–O1", "group": "OH", "length_ang": 1.879, "bond_order": 0.61, "charge": -0.94, "hydrogen_bonds_accepted": 0, "angle_from_the_leaving_atom": 85}, {"atoms": "Ge2–O3", "group": "OH", "length_ang": 1.86, "bond_order": 0.62, "charge": -0.93, "hydrogen_bonds_accepted": 0, "angle_from_the_leaving_atom": 92}, {"atoms": "Ge2–O4", "group": "OH", "length_ang": 1.9, "bond_order": 0.57, "charge": -0.89, "hydrogen_bonds_accepted": 1, "angle_from_the_leaving_atom": 92}, {"atoms": "Ge2–O6", "group": "O(O)", "length_ang": 1.994, "bond_order": 0.45, "charge": -0.49, "hydrogen_bonds_accepted": 1, "angle_from_the_leaving_atom": 177}, {"atoms": "Ge2–O8", "group": "OH", "length_ang": 1.908, "bond_order": 0.54, "charge": -0.84, "hydrogen_bonds_accepted": 1, "angle_from_the_leaving_atom": 89}], "other_changing_bonds": [{"atoms": "O6–H16", "length_ang": 1.47, "bond_order": 0.22}, {"atoms": "O8–H22", "length_ang": 1.473, "bond_order": 0.22}, {"atoms": "O9–H20", "length_ang": 1.218, "bond_order": 0.41}, {"atoms": "O9–H22", "length_ang": 1.047, "bond_order": 0.62}, {"atoms": "O10–H16", "length_ang": 1.047, "bond_order": 0.62}, {"atoms": "O10–H20", "length_ang": 1.199, "bond_order": 0.43}]}, {"point": "intermediate 3", "what": "an adduct", "molecules": "GeH₉NO₆ + 2 H₂O", "free_energy_at_25_C_kJ_per_mol": {"ωB97M-V": 12.2, "PBE0-D3(BJ)": 16.7, "r²SCAN-D4": -7.1, "LC-ωPBE-D3(BJ)": 19.9, "ωB97M-V in C-PCM": 9.0}, "energy_without_thermal_terms_by_ωB97M-V_kJ_per_mol": -63.1, "centre": "Ge2", "centre's_charge": 1.65, "centre's_neighbours": [{"atoms": "Ge2–N5", "group": "NH₃, which leaves", "length_ang": 2.045, "bond_order": 0.46, "charge": -0.74, "hydrogen_bonds_accepted": 0}, {"atoms": "Ge2–O1", "group": "OH", "length_ang": 1.879, "bond_order": 0.6, "charge": -0.88, "hydrogen_bonds_accepted": 1, "angle_from_the_leaving_atom": 88}, {"atoms": "Ge2–O3", "group": "OH", "length_ang": 1.866, "bond_order": 0.61, "charge": -0.87, "hydrogen_bonds_accepted": 1, "angle_from_the_leaving_atom": 93}, {"atoms": "Ge2–O4", "group": "OH", "length_ang": 1.842, "bond_order": 0.65, "charge": -0.92, "hydrogen_bonds_accepted": 0, "angle_from_the_leaving_atom": 93}, {"atoms": "Ge2–O6", "group": "O(O)", "length_ang": 1.932, "bond_order": 0.54, "charge": -0.56, "hydrogen_bonds_accepted": 0, "angle_from_the_leaving_atom": 90}, {"atoms": "Ge2–O9", "group": "OH₂", "length_ang": 2.085, "bond_order": 0.36, "charge": -0.7, "hydrogen_bonds_accepted": 0, "angle_from_the_leaving_atom": 176}]}, {"point": "saddle 4", "what": "Between the two ends of its descents, Ge2–O8 breaks.", "unstable_mode_per_cm": "55i", "that_mode_mostly_changes": ["Ge2–O8"], "free_energy_at_25_C_kJ_per_mol": {"ωB97M-V": 16.2, "PBE0-D3(BJ)": 23.2, "r²SCAN-D4": 2.8, "LC-ωPBE-D3(BJ)": 25.8, "ωB97M-V in C-PCM": 12.4}, "energy_without_thermal_terms_by_ωB97M-V_kJ_per_mol": -51.1, "centre": "Ge2", "centre's_charge": 1.67, "centre's_neighbours": [{"atoms": "Ge2–N5", "group": "NH₃, which leaves", "length_ang": 2.037, "bond_order": 0.47, "charge": -0.74, "hydrogen_bonds_accepted": 0}, {"atoms": "Ge2–O1", "group": "OH", "length_ang": 1.822, "bond_order": 0.69, "charge": -0.91, "hydrogen_bonds_accepted": 0, "angle_from_the_leaving_atom": 89}, {"atoms": "Ge2–O3", "group": "OH", "length_ang": 1.824, "bond_order": 0.7, "charge": -0.91, "hydrogen_bonds_accepted": 0, "angle_from_the_leaving_atom": 86}, {"atoms": "Ge2–O4", "group": "OH", "length_ang": 1.82, "bond_order": 0.69, "charge": -0.91, "hydrogen_bonds_accepted": 0, "angle_from_the_leaving_atom": 91}, {"atoms": "Ge2–O6", "group": "O(O)", "length_ang": 1.936, "bond_order": 0.53, "charge": -0.5, "hydrogen_bonds_accepted": 1, "angle_from_the_leaving_atom": 169}, {"atoms": "Ge2–O8", "group": "OH₂", "length_ang": 2.616, "bond_order": 0.13, "charge": -0.77, "hydrogen_bonds_accepted": 0, "angle_from_the_leaving_atom": 80}]}, {"point": "intermediate 4", "what": "an adduct", "molecules": "GeH₇NO₅ + 3 H₂O", "free_energy_at_25_C_kJ_per_mol": {"ωB97M-V": -18.9, "PBE0-D3(BJ)": -18.5, "r²SCAN-D4": -34.2, "LC-ωPBE-D3(BJ)": -14.6, "ωB97M-V in C-PCM": -24.7}, "energy_without_thermal_terms_by_ωB97M-V_kJ_per_mol": -85.9, "centre": "Ge2", "centre's_charge": 1.7, "centre's_neighbours": [{"atoms": "Ge2–N5", "group": "NH₃, which leaves", "length_ang": 2.048, "bond_order": 0.46, "charge": -0.75, "hydrogen_bonds_accepted": 0}, {"atoms": "Ge2–O1", "group": "OH", "length_ang": 1.795, "bond_order": 0.75, "charge": -0.91, "hydrogen_bonds_accepted": 0, "angle_from_the_leaving_atom": 88}, {"atoms": "Ge2–O3", "group": "OH", "length_ang": 1.806, "bond_order": 0.72, "charge": -0.89, "hydrogen_bonds_accepted": 0, "angle_from_the_leaving_atom": 87}, {"atoms": "Ge2–O4", "group": "OH", "length_ang": 1.808, "bond_order": 0.71, "charge": -0.89, "hydrogen_bonds_accepted": 0, "angle_from_the_leaving_atom": 86}, {"atoms": "Ge2–O7", "group": "O(O)", "length_ang": 1.926, "bond_order": 0.53, "charge": -0.52, "hydrogen_bonds_accepted": 1, "angle_from_the_leaving_atom": 173}]}, {"point": "saddle 5", "what": "Between the two ends of its descents, Ge2–N5 breaks.", "unstable_mode_per_cm": "140i", "that_mode_mostly_changes": ["Ge2–N5"], "free_energy_at_25_C_kJ_per_mol": {"ωB97M-V": 19.4, "PBE0-D3(BJ)": 20.3, "r²SCAN-D4": 8.9, "LC-ωPBE-D3(BJ)": 26.2, "ωB97M-V in C-PCM": 9.6}, "energy_without_thermal_terms_by_ωB97M-V_kJ_per_mol": -38.9, "centre": "Ge2", "centre's_charge": 1.76, "centre's_neighbours": [{"atoms": "Ge2–N5", "group": "NH₃, which leaves", "length_ang": 2.956, "bond_order": 0.08, "charge": -0.86, "hydrogen_bonds_accepted": 1}, {"atoms": "Ge2–O1", "group": "OH", "length_ang": 1.764, "bond_order": 0.8, "charge": -0.88, "hydrogen_bonds_accepted": 0, "angle_from_the_leaving_atom": 79}, {"atoms": "Ge2–O3", "group": "OH", "length_ang": 1.785, "bond_order": 0.74, "charge": -0.84, "hydrogen_bonds_accepted": 1, "angle_from_the_leaving_atom": 71}, {"atoms": "Ge2–O4", "group": "OH", "length_ang": 1.772, "bond_order": 0.79, "charge": -0.86, "hydrogen_bonds_accepted": 0, "angle_from_the_leaving_atom": 80}, {"atoms": "Ge2–O7", "group": "O(O)", "length_ang": 1.819, "bond_order": 0.68, "charge": -0.54, "hydrogen_bonds_accepted": 0, "angle_from_the_leaving_atom": 167}]}, {"point": "the products' complex", "molecules": "GeH₅O₆⁻ + NH₄⁺ + 2 H₂O", "free_energy_at_25_C_kJ_per_mol": {"ωB97M-V": -8.0, "PBE0-D3(BJ)": -8.3, "r²SCAN-D4": -25.0, "LC-ωPBE-D3(BJ)": -3.7, "ωB97M-V in C-PCM": -14.8}, "energy_without_thermal_terms_by_ωB97M-V_kJ_per_mol": -77.3, "centre": "Ge2", "centre's_charge": 1.71, "centre's_neighbours": [{"atoms": "Ge2–N5", "group": "NH₄, which leaves", "length_ang": 3.829, "bond_order": 0, "charge": -0.62, "hydrogen_bonds_accepted": 0}, {"atoms": "Ge2–O1", "group": "OH", "length_ang": 1.821, "bond_order": 0.69, "charge": -0.86, "hydrogen_bonds_accepted": 1}, {"atoms": "Ge2–O3", "group": "OH", "length_ang": 1.861, "bond_order": 0.6, "charge": -0.88, "hydrogen_bonds_accepted": 1}, {"atoms": "Ge2–O4", "group": "OH", "length_ang": 1.817, "bond_order": 0.71, "charge": -0.89, "hydrogen_bonds_accepted": 0}, {"atoms": "Ge2–O6", "group": "O(O)", "length_ang": 1.961, "bond_order": 0.51, "charge": -0.57, "hydrogen_bonds_accepted": 0}, {"atoms": "Ge2–O8", "group": "OH", "length_ang": 1.828, "bond_order": 0.66, "charge": -0.85, "hydrogen_bonds_accepted": 1}]}], "barrier": {"at_25_C_kJ_per_mol": {"ωB97M-V": 51.9, "PBE0-D3(BJ)": 47.2, "r²SCAN-D4": 43.1, "LC-ωPBE-D3(BJ)": 48.8, "ωB97M-V in C-PCM": 54.2}, "range_over_the_methods_kJ_per_mol": 11.1, "that_range_as_percent_of_ωB97M-V's_barrier": 21, "by_ωB97M-V_it_runs": "from the separate reactants to saddle 1", "its_parts_by_ωB97M-V_kJ_per_mol": {"energy_in_a_vacuum": -38.6, "the_continuum": 27.9, "zero_point_energy": 3.9, "thermal_enthalpy": -7.0, "minus_T_times_entropy": 65.6}, "the_same_rise_by_the_structures'_B3LYP-D4_kJ_per_mol": 40.8}, "rates": [{"celsius": 25, "barrier_by_ωB97M-V_kJ_per_mol": 51.9, "log10_of_the_rate_per_second_with_1_mol_per_L_of_etchant": {"ωB97M-V": 3.7, "PBE0-D3(BJ)": 4.5, "r²SCAN-D4": 5.2, "LC-ωPBE-D3(BJ)": 4.2, "ωB97M-V in C-PCM": 3.3}, "log10_of_the_dilute_rate_constant_from_the_separate_reactants_by_ωB97M-V_L_per_mol_s": 3.7}, {"celsius": 80, "barrier_by_ωB97M-V_kJ_per_mol": 64.3, "log10_of_the_rate_per_second_with_1_mol_per_L_of_etchant": {"ωB97M-V": 3.4, "PBE0-D3(BJ)": 5.2, "r²SCAN-D4": 6.5, "LC-ωPBE-D3(BJ)": 3.8, "ωB97M-V in C-PCM": 3.5}}], "another_path": {"mechanism": "associative: the centre takes a new group, and the bond breaks afterwards", "points": ["the reactants' complex", {"point": "saddle 6", "what": "Between the two ends of its descents, Ge2–O7 forms and H12 moves from O6 to O3.", "unstable_mode_per_cm": "593i", "that_mode_mostly_changes": ["O6–H12", "O3–H12"], "free_energy_at_25_C_kJ_per_mol": {"ωB97M-V": 44.1, "PBE0-D3(BJ)": 36.7, "r²SCAN-D4": 19.4, "LC-ωPBE-D3(BJ)": 46.3, "ωB97M-V in C-PCM": 44.0}, "energy_without_thermal_terms_by_ωB97M-V_kJ_per_mol": -19.0, "centre": "Ge2", "centre's_charge": 1.7, "centre's_neighbours": [{"atoms": "Ge2–N5", "group": "NH₃, which leaves", "length_ang": 1.977, "bond_order": 0.54, "charge": -0.74, "hydrogen_bonds_accepted": 0}, {"atoms": "Ge2–O1", "group": "OH", "length_ang": 1.775, "bond_order": 0.79, "charge": -0.88, "hydrogen_bonds_accepted": 0, "angle_from_the_leaving_atom": 95}, {"atoms": "Ge2–O3", "group": "OH", "length_ang": 1.748, "bond_order": 0.87, "charge": -0.92, "hydrogen_bonds_accepted": 1, "angle_from_the_leaving_atom": 100}, {"atoms": "Ge2–O4", "group": "OH", "length_ang": 1.783, "bond_order": 0.77, "charge": -0.87, "hydrogen_bonds_accepted": 0, "angle_from_the_leaving_atom": 94}, {"atoms": "Ge2–O7", "group": "OH(O)", "length_ang": 2.428, "bond_order": 0.2, "charge": -0.42, "hydrogen_bonds_accepted": 0, "angle_from_the_leaving_atom": 176}], "other_changing_bonds": [{"atoms": "O3–H12", "length_ang": 1.154, "bond_order": 0.49}, {"atoms": "O6–H12", "length_ang": 1.282, "bond_order": 0.36}]}, {"point": "intermediate 5", "what": "an adduct", "molecules": "GeH₇NO₅ + 3 H₂O", "free_energy_at_25_C_kJ_per_mol": {"ωB97M-V": 42.7, "PBE0-D3(BJ)": 37.9, "r²SCAN-D4": 21.7, "LC-ωPBE-D3(BJ)": 46.0, "ωB97M-V in C-PCM": 41.6}, "energy_without_thermal_terms_by_ωB97M-V_kJ_per_mol": -28.2, "centre": "Ge2", "centre's_charge": 1.71, "centre's_neighbours": [{"atoms": "Ge2–N5", "group": "NH₃, which leaves", "length_ang": 2.016, "bond_order": 0.49, "charge": -0.75, "hydrogen_bonds_accepted": 0}, {"atoms": "Ge2–O1", "group": "OH", "length_ang": 1.777, "bond_order": 0.78, "charge": -0.89, "hydrogen_bonds_accepted": 0, "angle_from_the_leaving_atom": 91}, {"atoms": "Ge2–O3", "group": "OH", "length_ang": 1.778, "bond_order": 0.79, "charge": -0.91, "hydrogen_bonds_accepted": 0, "angle_from_the_leaving_atom": 92}, {"atoms": "Ge2–O4", "group": "OH", "length_ang": 1.793, "bond_order": 0.74, "charge": -0.88, "hydrogen_bonds_accepted": 0, "angle_from_the_leaving_atom": 89}, {"atoms": "Ge2–O7", "group": "OH(O)", "length_ang": 2.092, "bond_order": 0.36, "charge": -0.4, "hydrogen_bonds_accepted": 0, "angle_from_the_leaving_atom": 173}]}, {"point": "saddle 7", "what": "Between the two ends of its descents, H17 moves from O7 to O9, H18 moves from O8 to O6, H21 moves from O9 to O10 and H23 moves from O10 to O8.", "unstable_mode_per_cm": "389i", "that_mode_mostly_changes": ["O7–H17", "O9–H17"], "free_energy_at_25_C_kJ_per_mol": {"ωB97M-V": 54.7, "PBE0-D3(BJ)": 41.1, "r²SCAN-D4": 18.1, "LC-ωPBE-D3(BJ)": 50.9, "ωB97M-V in C-PCM": 52.3}, "energy_without_thermal_terms_by_ωB97M-V_kJ_per_mol": -3.4, "centre": "Ge2", "centre's_charge": 1.7, "centre's_neighbours": [{"atoms": "Ge2–N5", "group": "NH₃, which leaves", "length_ang": 2.033, "bond_order": 0.47, "charge": -0.75, "hydrogen_bonds_accepted": 0}, {"atoms": "Ge2–O1", "group": "OH", "length_ang": 1.778, "bond_order": 0.79, "charge": -0.92, "hydrogen_bonds_accepted": 0, "angle_from_the_leaving_atom": 91}, {"atoms": "Ge2–O3", "group": "OH", "length_ang": 1.799, "bond_order": 0.73, "charge": -0.89, "hydrogen_bonds_accepted": 0, "angle_from_the_leaving_atom": 88}, {"atoms": "Ge2–O4", "group": "OH", "length_ang": 1.802, "bond_order": 0.72, "charge": -0.88, "hydrogen_bonds_accepted": 0, "angle_from_the_leaving_atom": 87}, {"atoms": "Ge2–O7", "group": "O(O)", "length_ang": 1.993, "bond_order": 0.45, "charge": -0.45, "hydrogen_bonds_accepted": 1, "angle_from_the_leaving_atom": 173}], "other_changing_bonds": [{"atoms": "O6–H18", "length_ang": 1.053, "bond_order": 0.61}, {"atoms": "O7–H17", "length_ang": 1.271, "bond_order": 0.36}, {"atoms": "O8–H18", "length_ang": 1.468, "bond_order": 0.24}, {"atoms": "O8–H23", "length_ang": 1.495, "bond_order": 0.23}, {"atoms": "O9–H17", "length_ang": 1.153, "bond_order": 0.47}, {"atoms": "O9–H21", "length_ang": 1.045, "bond_order": 0.62}, {"atoms": "O10–H21", "length_ang": 1.484, "bond_order": 0.22}, {"atoms": "O10–H23", "length_ang": 1.04, "bond_order": 0.63}]}, "intermediate 4", "saddle 5", "the products' complex"], "barrier_at_25_C_kJ_per_mol": {"ωB97M-V": 54.7, "PBE0-D3(BJ)": 41.1, "r²SCAN-D4": 43.1, "LC-ωPBE-D3(BJ)": 50.9, "ωB97M-V in C-PCM": 52.3}}, "net_reaction": {"about": "That bond's reaction with the neutral reagent, between separate molecules in the continuum with no explicit water, each at 1 mol/L but for water, which is pure. Against eight measured equilibria, ωB97M-V's net reactions are 28 kJ/mol (109%) too favourable for the four in which HF replaces a borate's OH, and 6 (47%) off on average for the rest.", "smiles": "OO + [NH2][Ge]([OH])([OH])[OH] >> N + O[O][Ge]([OH])([OH])[OH]", "free_energy_at_25_C_kJ_per_mol": {"ωB97M-V": -1.0, "PBE0-D3(BJ)": 1.2, "r²SCAN-D4": -7.9, "LC-ωPBE-D3(BJ)": 3.4, "CCSD(T)": -1.7, "ωB97M-V in C-PCM": -6.0}, "energy_without_thermal_terms_by_ωB97M-V_kJ_per_mol": -1.5}, "other_saddles_or_held_points": {"about": "These are the structures' own B3LYP-D4 energies, with no thermal terms, above the reactants' complex. None is on the paths above.", "list": [{"between": ["intermediate 3", "intermediate 1"], "is_a_saddle": true, "energy_kJ_per_mol": 37.2, "changing_bonds_ang": ["Ge–O 2.00", "O–H 1.47", "O–H 1.04", "O–H 1.21", "O–H 1.48", "O–H 1.05", "O–H 1.21"]}, {"between": ["the reactants' complex", "intermediate 4"], "is_a_saddle": true, "energy_kJ_per_mol": 42.6, "changing_bonds_ang": ["O–H 1.45", "Ge–O 2.03", "O–H 1.41", "O–H 1.07", "O–H 1.11", "O–H 1.06", "O–H 1.34"]}]}, "starts_in_the_search": 9690, "series": ["M(OH)₃–NH₂, in which what changes is the element M", "Ge(OH)₃–NH₂ with each etchant"], "structures_ang": {"the separate cluster": ["N 1.424 -0.916 0.317", "Ge -0.066 0.058 -0.017", "O 0.230 1.814 -0.179", "O -1.159 -0.282 1.355", "O -0.819 -0.383 -1.578", "H 1.826 -0.744 1.240", "H 2.152 -0.806 -0.391", "H -0.555 2.298 -0.485", "H -1.952 0.279 1.347", "H -1.082 -1.317 -1.610"], "the reactants' complex": ["O -0.776 1.404 -2.242", "Ge 0.235 0.842 -0.886", "O 0.266 -0.912 -1.222", "O -0.503 1.204 0.694", "N 1.965 1.437 -0.753", "O 3.309 -0.658 0.504", "O 2.214 -1.584 0.676", "O -2.992 0.190 0.753", "O 0.849 -0.310 2.589", "O -2.214 -2.007 -0.679", "H -0.964 2.355 -2.199", "H 0.946 -1.328 -0.640", "H -1.452 0.892 0.736", "H 2.034 2.314 -0.229", "H 2.401 1.578 -1.668", "H 0.210 -0.853 3.076", "H 1.722 -1.201 1.461", "H -3.624 0.720 0.245", "H 2.875 0.125 0.045", "H -1.315 -1.686 -0.932", "H 0.306 0.258 1.991", "H -2.821 -0.614 0.200", "H -2.671 -2.165 -1.519"], "saddle 1": ["O -0.356 2.558 -1.001", "Ge -0.183 0.851 -0.475", "O 0.511 -0.311 -1.674", "O -0.701 0.303 1.115", "N 1.686 1.263 0.158", "O 0.830 -1.462 2.334", "O 2.126 -1.199 1.753", "O -2.056 0.338 -1.223", "O 1.987 -2.390 -0.637", "O -3.054 -0.230 0.938", "H -1.243 2.780 -1.323", "H -0.199 -0.693 -2.215", "H -1.856 0.038 1.146", "H 2.349 1.400 -0.611", "H 2.024 0.480 0.745", "H 0.238 -0.781 1.881", "H 2.109 -1.740 0.913", "H -2.520 0.957 -1.808", "H 1.701 2.110 0.734", "H 1.434 -3.186 -0.655", "H 1.437 -1.685 -1.059", "H -2.675 0.117 -0.359", "H -3.587 0.480 1.324"], "intermediate 1": ["O -2.107 -0.710 -0.347", "Ge -0.686 -0.973 0.861", "O 0.517 -1.549 -0.347", "O -1.533 -2.193 1.892", "N 0.833 -1.113 2.255", "O -0.083 -0.248 -2.808", "O -1.350 0.424 -2.625", "O 1.692 1.636 -2.188", "O -0.708 0.795 1.292", "O 1.650 1.966 0.515", "H -1.665 0.040 -1.752", "H 0.259 -1.252 -1.247", "H -2.433 -2.360 1.571", "H 1.609 -0.487 2.020", "H 0.512 -0.865 3.195", "H 1.477 2.487 -2.599", "H -2.470 -1.552 -0.664", "H 0.577 0.475 -2.591", "H 1.211 -2.064 2.301", "H 0.784 1.612 0.835", "H -1.434 1.242 0.827", "H 1.678 2.887 0.815", "H 1.671 1.806 -1.210"], "saddle 2": ["O -1.466 -0.068 -0.471", "Ge -0.287 -1.112 0.490", "O -0.636 -2.520 -0.658", "O 1.393 -1.765 0.771", "N -1.399 -1.860 1.965", "O 1.118 -0.143 -2.001", "O -0.069 0.233 -2.733", "O 2.131 2.260 -1.404", "O 0.190 0.412 1.459", "O 0.330 2.928 0.519", "H -1.530 0.823 -0.091", "H -1.456 -2.368 -1.150", "H 1.511 -2.591 0.278", "H -1.090 -2.807 2.215", "H -1.358 -1.281 2.811", "H 2.069 2.865 -2.159", "H -0.749 0.177 -2.008", "H 1.526 0.744 -1.787", "H -2.384 -1.929 1.682", "H 0.234 2.005 0.879", "H 0.995 0.249 1.974", "H -0.542 3.150 0.158", "H 1.471 2.598 -0.743"], "intermediate 2": ["O -1.656 -0.082 -0.414", "Ge -0.219 -1.040 0.309", "O -0.623 -2.464 -0.801", "O 1.421 -1.776 0.711", "N -1.238 -1.820 1.872", "O 0.868 -0.176 -1.564", "O -0.115 0.322 -2.496", "O 2.208 2.028 -1.110", "O 0.263 0.491 1.261", "O 0.136 3.009 0.355", "H -1.774 0.759 0.053", "H -1.466 -2.312 -1.252", "H 1.526 -2.621 0.249", "H -0.968 -2.795 2.040", "H -1.066 -1.296 2.736", "H 2.385 2.500 -1.939", "H -0.915 0.325 -1.896", "H 1.417 0.653 -1.366", "H -2.249 -1.807 1.700", "H 0.095 2.081 0.716", "H 1.130 0.369 1.676", "H -0.659 3.102 -0.192", "H 1.500 2.550 -0.651"], "saddle 3": ["O 0.020 1.860 1.849", "Ge -0.402 0.629 0.493", "O -0.039 -0.870 1.533", "O -0.723 1.999 -0.786", "N -2.335 0.759 1.207", "O 1.497 0.574 -0.113", "O 1.738 1.344 -1.326", "O -1.005 -0.592 -0.842", "O 0.337 -2.667 -1.319", "O 2.447 -1.677 -0.705", "H 0.958 2.089 1.778", "H 0.309 -2.865 -2.269", "H -0.711 2.855 -0.331", "H -2.757 1.668 0.998", "H -2.930 0.040 0.786", "H 2.091 -0.735 -0.420", "H 0.860 1.809 -1.410", "H -1.232 -0.112 -1.652", "H -2.366 0.630 2.222", "H 1.441 -2.244 -1.028", "H 0.259 -0.571 2.404", "H -0.264 -1.825 -1.161", "H 2.807 -2.099 0.092"], "intermediate 3": ["O -1.954 -0.100 -0.673", "Ge -0.300 -0.676 0.007", "O 1.417 -1.158 0.557", "O -0.952 -1.399 1.571", "N -0.561 -2.425 -1.020", "O 0.582 0.100 -1.528", "O -0.289 0.909 -2.369", "O 1.966 0.590 2.553", "O -0.165 1.160 0.987", "O 0.137 3.118 -0.812", "H -2.337 0.597 -0.121", "H 2.067 -0.942 -0.129", "H -1.905 -1.244 1.634", "H -0.144 -2.381 -1.955", "H -0.124 -3.207 -0.524", "H 1.735 0.237 3.426", "H -1.180 0.681 -1.984", "H 1.913 -0.183 1.934", "H -1.554 -2.648 -1.134", "H 0.014 1.932 0.376", "H 0.572 1.131 1.652", "H 0.021 2.462 -1.542", "H 1.044 3.448 -0.905"], "saddle 4": ["O -0.964 1.098 -0.631", "Ge -0.244 0.711 0.997", "O 1.085 0.229 2.150", "O -1.597 1.256 2.086", "N 0.593 2.568 1.040", "O -0.794 -1.120 0.689", "O -0.277 -2.071 1.650", "O 1.800 0.335 -0.591", "O 0.258 -0.462 -2.709", "O -1.124 -2.518 -1.611", "H -0.584 0.589 -1.375", "H 0.190 -0.313 -3.663", "H -2.275 0.567 2.156", "H -0.054 3.277 0.684", "H 0.877 2.842 1.985", "H -1.087 -2.012 -0.760", "H 0.340 -2.599 1.110", "H 2.339 -0.378 -0.217", "H 1.427 2.584 0.447", "H -0.265 -1.277 -2.503", "H 0.972 -0.719 2.342", "H 1.449 -0.019 -1.438", "H -2.065 -2.568 -1.836"], "intermediate 4": ["O 0.400 0.657 1.459", "Ge 1.210 -0.767 0.724", "O 0.956 -2.370 1.517", "O 2.450 -0.505 -0.567", "N 2.745 -0.482 2.049", "O -1.327 -1.628 -0.164", "O -0.076 -1.102 -0.669", "O -2.236 0.817 0.555", "O -0.446 0.638 -2.713", "O -2.423 2.229 -1.740", "H -0.517 0.784 1.126", "H 0.153 -2.781 1.157", "H 2.072 -0.628 -1.452", "H 2.415 -0.538 3.017", "H 3.480 -1.186 1.934", "H 3.180 0.437 1.926", "H -0.305 0.008 -1.959", "H -1.809 -0.802 0.105", "H -2.965 0.981 1.171", "H 0.393 1.114 -2.800", "H -1.715 1.687 -2.179", "H -3.228 2.058 -2.252", "H -2.407 1.379 -0.246"], "saddle 5": ["O -0.235 1.312 0.273", "Ge -1.246 -0.100 -0.041", "O -0.729 -1.194 -1.354", "O -2.961 0.342 0.005", "N -1.487 1.331 -2.615", "O -1.268 -0.627 2.581", "O -1.069 -1.303 1.312", "O 1.312 -0.358 3.218", "O 2.255 0.313 0.730", "O 1.984 -1.755 -1.001", "H 0.709 1.042 0.424", "H -0.867 -0.689 -2.179", "H -3.206 0.952 -0.709", "H -2.219 1.179 -3.314", "H -0.614 1.459 -3.134", "H -0.321 -0.493 2.880", "H -1.688 2.236 -2.181", "H 1.736 -0.092 2.366", "H 1.491 0.372 3.830", "H 2.263 -0.462 0.107", "H 3.073 0.807 0.565", "H 1.022 -1.645 -1.180", "H 2.064 -2.626 -0.582"], "the products' complex": ["O 0.766 -1.375 0.214", "Ge -0.752 -0.833 1.062", "O 0.144 0.708 1.598", "O -1.227 -1.195 2.779", "N 1.673 0.673 -1.490", "O -1.632 -2.531 0.630", "O -1.226 -3.054 -0.661", "O -1.940 0.110 0.042", "O 2.309 2.139 0.877", "O -0.944 1.644 -1.984", "H 0.535 -2.165 -0.309", "H 3.072 1.834 1.389", "H -1.702 -2.040 2.834", "H 2.291 0.466 -2.280", "H 1.422 -0.196 -0.967", "H 0.781 1.111 -1.815", "H -1.838 -2.621 -1.283", "H -2.622 -0.483 -0.310", "H 2.134 1.310 -0.811", "H 1.541 1.602 1.209", "H -0.372 1.199 2.253", "H -1.339 1.124 -1.238", "H -1.072 2.573 -1.739"], "saddle 6": ["O 1.292 1.109 -0.470", "Ge 1.293 -0.420 0.432", "O -0.151 -0.946 1.265", "O 2.550 -1.601 -0.020", "N 2.332 0.293 1.956", "O -1.151 -1.909 -0.702", "O 0.059 -1.456 -1.385", "O -2.842 0.259 -0.869", "O -0.713 0.946 -2.376", "O -1.949 1.081 1.679", "H 0.620 1.149 -1.189", "H -0.760 -1.472 0.437", "H 2.253 -2.151 -0.763", "H 1.833 1.063 2.417", "H 2.502 -0.431 2.664", "H 3.246 0.654 1.658", "H -0.253 -0.704 -1.952", "H -2.643 0.661 0.007", "H -2.342 -0.596 -0.836", "H -0.861 1.281 -3.273", "H -1.599 0.884 -1.931", "H -1.465 1.921 1.650", "H -1.249 0.384 1.602"], "intermediate 5": ["O 0.979 1.178 0.373", "Ge 1.083 -0.508 0.924", "O -0.185 -1.246 1.928", "O 2.510 -1.433 0.355", "N 2.134 0.045 2.553", "O -1.286 -1.801 -0.348", "O 0.044 -1.308 -0.706", "O -2.947 0.203 -0.207", "O -0.285 0.151 -2.843", "O -1.190 1.989 -1.094", "H 0.189 1.415 -0.173", "H -0.847 -1.600 1.262", "H 2.298 -1.936 -0.448", "H 1.580 0.656 3.162", "H 2.419 -0.766 3.111", "H 2.985 0.557 2.299", "H -0.076 -0.734 -1.536", "H -2.302 -0.580 -0.286", "H -3.650 0.022 -0.848", "H 0.570 0.374 -3.241", "H -0.594 0.979 -2.400", "H -1.482 2.912 -1.080", "H -1.949 1.432 -0.757"], "saddle 7": ["O 0.374 0.779 1.288", "Ge 1.197 -0.669 0.666", "O 0.815 -2.259 1.417", "O 2.467 -0.495 -0.600", "N 2.683 -0.440 2.035", "O -1.379 -1.507 -0.342", "O -0.095 -1.031 -0.807", "O -2.143 0.693 0.595", "O -0.544 0.616 -2.527", "O -2.304 2.101 -1.491", "H -0.613 0.798 1.049", "H -0.012 -2.599 1.033", "H 2.127 -0.664 -1.493", "H 2.314 -0.477 2.990", "H 3.394 -1.173 1.951", "H 3.159 0.461 1.924", "H -0.314 -0.153 -1.699", "H -1.798 -0.637 0.077", "H -2.803 0.694 1.302", "H 0.260 1.136 -2.692", "H -1.270 1.271 -2.158", "H -3.165 1.984 -1.921", "H -2.350 1.571 -0.597"]}, "run_times": ["search by a learned potential (OrbMol-v2) plus a model of solvation, 2 runs (13 to 23 atoms): 121 to 1,483 s each on 16 vCPUs (AMD EPYC).", "convergence of saddles, with the descents to their ends, by B3LYP-D4 in C-PCM water, in PySCF, 13 runs (23 atoms): 242 to 830 s each on 8 vCPUs (AMD EPYC, Intel Xeon).", "relaxation of the lowest candidates by B3LYP-D4 in C-PCM water, in PySCF, 7 runs (23 atoms): 229 to 310 s each on 8 vCPUs (AMD EPYC, Intel Xeon).", "vibrations by B3LYP-D4 in C-PCM water, in PySCF, 14 runs (23 atoms): 447 to 685 s each on 16 vCPUs (AMD EPYC, Intel Xeon).", "search by a learned potential (OrbMol-v2) plus a model of solvation, 4 runs (4 to 10 atoms): 14 to 231 s each on 4 vCPUs (AMD EPYC).", "relaxation of the lowest candidates by B3LYP-D4 in C-PCM water, in PySCF, 5 runs (4 to 13 atoms): 19 to 130 s each on 4 vCPUs (AMD EPYC, Intel Xeon).", "vibrations by B3LYP-D4 in C-PCM water, in PySCF, 5 runs (4 to 13 atoms): 12 to 184 s each on 4 vCPUs (AMD EPYC, Intel Xeon).", "def2-TZVPD single points in PySCF, in four functionals in SMD water, and in ωB97M-V also in C-PCM and a vacuum, 19 runs (4 to 23 atoms): 14 to 796 s each on 4 vCPUs (AMD EPYC, Intel Xeon)."]}